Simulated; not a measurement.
{"formula": "KTlB2Br8", "space_group": "R-3", "property": "band gap", "method": {"name": "HSE06, without phonons or spin–orbit coupling, but for the values that name the coupling", "program": "dft", "known_error": "In our tests on ten halides of Tl or Pb, HSE06 without spin–orbit coupling missed the measured gap by 0.3 eV on average, either way."}, "notes": ["HSE06's band edges were sought on its k-mesh, at points where the ground state's bands lie at or near their edges, and where its own levels pointed to a narrower gap. So a place that symmetry doesn't fix is usually taken from those bands, and is only rough.", "The change that spin–orbit coupling makes to the gap is from HSE06 made self-consistent with it.", "In our tests on five halides of Tl or Pb, HSE06's gap with the coupling was 0.4 to 1.0 eV narrower than the measured one.", "Coordinates of k are in the reciprocal axes of the conventional cell."], "values": {"band_gap_eV": 5.58, "gap_type": "indirect", "valence_top_at": "Γ", "conduction_bottom_at": "near k = (0, 0, 0.75)", "least_direct_gap_eV": 5.62, "least_direct_gap_at": "near k = (0, 0, 0.75)", "band_gap_with_spin_orbit_eV": 4.9, "least_direct_gap_with_spin_orbit_eV": 4.96}, "structure": {"cell": {"a": 6.601, "c": 28.169}, "sites": [["K", "3a", 0, 0, 0], ["Tl", "3b", 0, 0, 0.5], ["B", "6c", 0, 0, 0.2404], ["Br", "6c", 0, 0, 0.1692], ["Br", "18f", 0.0169, 0.4165, 0.9317]], "relaxed_in": "r²SCAN+rVV10", "starting_structure": "a calculated one from the Alexandria database"}, "ground_state": {"method": "r²SCAN+rVV10", "program": "dft", "energy_above_hull_meV_per_atom": 6, "band_gap_eV": 4.89, "band_gap_with_spin_orbit_eV": 4.19, "magnetic_order": "none"}, "notes_on_the_results": {"notes": ["At their nearest, the two edges' k-points lie 0.17 Å⁻¹ apart."]}, "run_times": {"this_property": ["HSE06 single point with band energies, 2 runs (12 atoms): 24 s (16 k-points, bands at 2 k-points) and 43 s (25 k-points, bands at 8 k-points) on 16 vCPUs (Intel Xeon).", "HSE06+SOC single point with band energies (12 atoms, 16 k-points, bands at 2 k-points): 2.3 min on 16 vCPUs (Intel Xeon).", "Together these used 54 vCPU-minutes."]}}